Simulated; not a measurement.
{"formula": "Sr3Mn4O12", "space_group": "P-3m1", "property": "band gap", "method": {"name": "HSE06, without phonons or spin–orbit coupling", "program": "The DFT code, with its own PAW data", "known_error": "In our tests on 44 magnetic insulators of 3d metals, HSE06 missed the measured gap, mostly an edge of absorption, by 0.7 eV on average, and was usually too wide."}, "notes": ["HSE06 can hold up moments and open a false gap in a compound that is really a metal, as many with one d electron or a mixed valence are.", "The remaining notes are on the crystal's structure and ground state.", "r²SCAN+U can choose the wrong magnetic order, or give one to a crystal that really has none."], "caution": "The crystal's structure or ground state is in some doubt; see the notes after the results.", "structure": {"cell": {"a": 5.426, "c": 9.155}, "sites": [["Sr", "1a", 0, 0, 0], ["Sr", "2d", "1/3", "2/3", 0.2607], ["Mn", "2d", "1/3", "2/3", 0.6149], ["Mn", "2d", "1/3", "2/3", 0.8883], ["O", "3e", 0.5, 0, 0], ["O", "3f", 0.5, 0, 0.5], ["O", "6i", 0.1838, 0.8162, 0.7528]], "relaxed_in": "r²SCAN+U (U = 1.7 eV on Mn)", "starting_structure": "a calculated one from the Materials Project"}, "values": {"band_gap_eV": 0.19, "gap_type": null, "least_direct_gap_eV": null, "sizes_of_the_largest_moments_within_atomic_spheres_μB": {"Mn": 2.69, "O": 0.66}}, "ground_state": {"method": "r²SCAN+U", "program": "dft", "energy_above_hull_meV_per_atom": 149, "band_gap_eV": 0.0, "magnetic_order": "ferrimagnetic", "kind_of_order_is_decided_in_this_method": false}, "notes_on_the_results": {"notes": ["By itself the majority spin has a gap of 3.43 eV, and the minority spin one of 0.19.", "The band edges were sought over the whole zone, but the least direct gap wasn't.", "HSE06's state is the lowest that the DFT code found in a search among other orbitals, spin states and valences, in the ground state's cell and magnetic order.", "It lies 4.7 meV per atom below the state that HSE06 reaches without a search, which has no gap.", "Atoms of O whose moments are alike in size in r²SCAN+U, at about 0.37 μB, have from 0.29 to 0.66 μB in it.", "Its electrons have less symmetry than the structure, which wasn't relaxed in that state.", "A distortion would probably widen the gap.", "The search can miss a lower state, and doesn't try orders of the charges or orbitals that need a larger cell.", "The gap is from a k-mesh of 75 points, and changes by under 1% on one of 196.", "The remaining notes are on the crystal's structure and ground state.", "The magnetic order is undecided, since the lowest states are too close to rank with confidence.", "In its magnetic order, a distortion shifts atoms by up to 0.07 Å, which is averaged out in the structure that is given.", "The crystal comes out as a metal with its U, which suits insulators: a U favours moments, and an order of charges or orbitals that would open a gap can be missed."]}, "run_times": {"this_property": ["HSE06 single point (19 atoms, 75 k-points, spin-polarised): 69 s on 16 vCPUs (Intel Xeon).", "HSE06 search for a lower state of the electrons (19 atoms, 75 k-points, spin-polarised): 10 min on 16 vCPUs (Intel Xeon).", "HSE06 single point with a search for the band edges (19 atoms, 75 k-points, spin-polarised): 96 s on 16 vCPUs (Intel Xeon).", "HSE06 single point with a search for the band edges, on a denser k-mesh (19 atoms, 196 k-points, spin-polarised): 4.0 min on 16 vCPUs (Intel Xeon).", "Together these used 4.6 vCPU-hours."]}}